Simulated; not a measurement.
{"formula": "Na3Cd2PdO6", "space_group": "C2/m", "property": "Bader charges", "method": {"name": "r²SCAN, with Bader's analysis of the density", "program": "our DFT code", "known_error": "In our tests on over 100 crystals, our DFT code's and VASP's mean charges of an element differed by 0.01 e in the median, and by about 0.3 e at most, in perchlorates, where our DFT code's match a calculation with all the electrons."}, "notes": ["A Bader charge is not an oxidation state: in a salt it's usually smaller, and in an alloy it also counts how the atoms share the space.", "Our own script averages the atoms' charges, and gives any maximum of the density on a bond between two like atoms of a non-metal or metalloid to those atoms.", "Electrons between the atoms, as in an electride, count as an atom's unless the density has a maximum there.", "The remaining notes are on the crystal's structure and ground state.", "Without a U, r²SCAN can turn an insulating oxide or halide with moments into a metal.", "r²SCAN can give a metal moments that are too large, or that the real one lacks, and can choose the wrong order."], "structure": {"cell": {"a": 5.652, "b": 9.75, "c": 5.649, "beta": 110.07}, "sites": [["Na", "2a", 0, 0, 0], ["Na", "4g", 0, 0.3331, 0], ["Cd", "4h", 0, 0.1677, 0.5], ["Pd", "2d", 0, 0.5, 0.5], ["O", "4i", 0.2759, 0, 0.709], ["O", "8j", 0.2202, 0.3515, 0.718]], "relaxed_in": "r²SCAN", "starting_structure": "a calculated one from the Alexandria database"}, "values": {"mean_charges_e": {"Na": 0.87, "Cd": 1.26, "Pd": 1.51, "O": -1.1}, "mean_basin_volumes_Å3": {"Na": 8.0, "Cd": 14.3, "Pd": 10.9, "O": 13.8}}, "ground_state": {"method": "r²SCAN", "program": "our DFT code", "energy_above_hull_meV_per_atom": 22, "magnetic_order": "ferromagnetic"}, "notes_on_the_results": {"notes": ["The remaining notes are on the crystal's structure and ground state.", "The ground state's Fermi level lies about 0.4 eV below a gap of about 1.7 eV, with 1 hole between them for every 12 atoms."]}, "run_times": {"this_property": ["Our DFT code, r²SCAN single point with Bader charges (12 atoms, 648 k-points, spin-polarised): 33 s on 16 vCPUs (AMD EPYC)."]}}